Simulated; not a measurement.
{"film": "amorphous InGaZnO₄ (cooled at 3 K/ps)", "defect": "a doubly ionised oxygen vacancy", "series": "Oxygen vacancies in whole cells of amorphous In–Ga–Zn oxides, from film to film", "method": "Plane-wave PAW DFT in our DFT code, at the one k-point (¼, ¼, ¼) and at the film's own fixed lattice. r²SCAN found the structures, with the middle of a smooth cutoff at 330 eV in the searches and then at 540 eV. HSE06, DD-PBE0 and HISS are single points at those structures, at 510 eV. DD-PBE0 has 1/ε∞ = 0.275 of exact exchange, by the film's calculated ε∞, and HISS is a double range-separated hybrid. An even number of electrons was relaxed without spin, and then tested for a lower magnetic state in r²SCAN, but not in the hybrids. \"HSE06, relaxed\" has each structure converged again in HSE06. The search alone was at the k-point (½, ½, ½). A site is named by the metals about its O in the perfect film. A vacancy's site is the O's place that is left over when all O are matched to those by the least movement. The vacancy was relaxed at every O, and again with each near O halfway into it. Further starts came from a learned potential, which relaxed nine hard shakes at every O, and annealed the 16 lowest sites for 16 ps at up to 900 K. The neutral vacancy was relaxed at every O and about the lowest ionised forms, with metals drawn together, but had no anneal of its own, which may raise the level. A neutral form counts only if it keeps its electrons, though one that gives them to the conduction band may lie lower. A minimum or a hop wasn't kept if its atoms that move over 0.5 Å (16 or more, for a neutral form) form a chain across the cell, and so join their own images. A glass can relax for good when it's disturbed. So at low or limiting minima the defect was undone and the film relaxed, and any gain of over 0.05 eV was added back there, and at each minimum that is nearer to that film than to the first. That test can miss a gain, so a low site may still owe some of its depth to one. It can also find a gain that a form hadn't taken, which puts that form too high. A vacancy's O was put back in its own place and in other holes, 24 of them for the lowest sites. A minimum's chain across the cell was counted from the first film. But once the search had ended, up to two refused minima of charge +2 were tested further, if they lay over 0.05 eV under the lowest and had no chain as counted from a film that had relaxed for good. Each was kept if it stayed that low after more tests for a gain, and also after allowing for its change against plain vacancies in a cell four times as large. A gain that those tests found was also added back at any kept minimum that is nearer to its film than to every earlier one. The table's energies are r²SCAN single points at 540 eV on the search's structures. An O's lowest minimum may also be one that the search for hops came upon, and the low sites were searched hardest. The cell's lowest were relaxed again at 540 eV. A linear fit of ours, of the hybrids' energies to interatomic distances, then picked any further minima of charge +2 that a hybrid might put under the lowest, and up to three of those were converged too. One was passed over if it lay in another relaxed film, or if its own or a neighbour's undoing showed a gain in r²SCAN, or by that fit one of over half its depth in a hybrid. No value is the fit's. A formation energy has the Fermi level at the same method's conduction edge, with the atoms at rest, counts O from ½O₂ and H from ½H₂, and has Kumagai and Oba's correction for a charge's images, as the mean over the cell's converged structures at that charge. The level is the Fermi level at which the lowest forms that were found at the two charges tie, wherever they lie in the cell. It's counted from that edge, so one in the gap is negative. Lengths, charges and harmonic wavenumbers are r²SCAN's. In, Ga and Zn count as bonded to O within 2.65, 2.35 and 2.5 Å, and to H within 2.45, 2.2 and 2.25. A bond to O is broken or made if it passes that by 0.15 Å on both sides.", "film's_making": "The film is modelled by 8 cubic, periodic and stoichiometric cells of 168 atoms, with no surface and no hydrogen of their own. A learned potential cooled each from a melt, at 3 K/ps from 1,900 to 700 K, at no pressure. r²SCAN relaxed the cells to zero pressure, though a cube keeps a shear stress of about 1 GPa, and aged them: it put a vacancy (neutral, and +2) or a proton at each O, or a hydride beside each metal atom, relaxed, undid that and relaxed again, and kept any form that was over 0.04 eV lower with no O–O or metal–metal bond. A wider search can still find lower ones. A sputtered or ALD film isn't made so, and its structure may differ.", "known_errors": "In six cells of different compositions, r²SCAN's search for the ionised vacancy went on with more starts at every O, about 65% more hops and a longer anneal at 1,000 K, which lowered the lowest site in two, by 0.05 and 0.15 eV (2 and 10% of the long-range barrier). None of those cells was of lowered density. A minimum that is nearer to several relaxed films than to the first takes the greatest of their gains, which may be too much. At the search's own sites every method takes r²SCAN's gain, which the lowest has in about a third of the cells. Some of a site's depth in a hybrid may be a gain of the film's that r²SCAN lacks. The remaining tests were of defects at single sites in such films. Forms in five compositions were relaxed again in cells eight times as large, in r²SCAN at the lower cutoff and with no new search. Some bare vacancies then gave their electrons to the band, and fell by 0.4 to 1.5 eV (30% of r²SCAN's gap or more), so the small cell can hold forms that a film wouldn't. They were all three neutral ones whose filled level lay within 0.3 eV of the conduction edge, three of 13 from there to 0.7, and seven of nine at +1 within 0.6, but none of 13 deeper forms. With electrons kept at the defect, 39 levels moved by 0.05 eV (root mean square; 4% of that gap), and 81 formation energies by 0.06, but 20 others, in which more than five atoms move over 0.5 Å, by 0.18 (15%). At the same structures, 16 r²SCAN levels differed in VASP by 0.04 eV, and 40 formation energies by 0.07 (root mean squares; 3 and 5% of the gap). From each method's conduction edge, 29 levels lay on average 0.57 eV higher in r²SCAN than in the RPA with G₀W₀'s edge, and 0.40 higher in HSE06 (19 and 14% of G₀W₀'s gap). DD-PBE0's and HISS's differed from the RPA's by 2 and 5% of it (root mean squares), though their gaps are 17% wider.", "lab_check": "We found no measured thermodynamic level or formation energy of this defect in an amorphous film, so those and their trends with composition are unchecked. In crystalline ZnO, each method makes the vacancy deep, with no stable +1 charge, as is observed. Its filled level's depth there was 32% (1.0 eV) less than its absorption peak's energy in HSE06, which misses our bar of 0.8 eV, and 9 to 11% less in DD-PBE0 and HISS. With no bar set, 53 neutral vacancies' filled levels in amorphous InGaZnO₄ were compared with the mean optical depths of states in two sorts of transistor, which were put down to vacancies only by comparison with DFT. On average HSE06's were 17 and 31% too shallow, DD-PBE0's 36 and 13% too deep, and HISS's within 15%. HSE06's gap of amorphous InGaZnO₄ is 21% under measured ones, and DD-PBE0's and HISS's are 8 to 9% over.", "cell": {"name": "cell 1", "atoms": "In24 Ga24 Zn24 O96", "side_Å": 12.86, "film's_density_g/cm³": 5.88, "defects_per_cm³": "5e+20"}, "table_in_r²SCAN": {"columns": "the O that was taken out and its metals; after a plain relaxation, the O whose place is vacant, the furthest move of an atom in Å and the energy; and the energy of the lowest minimum that was found with the first O's place vacant. Energies are in eV, over the table's lowest.", "rows": ["72 In3Ga 72 1.1 1.42 1.42", "73 In2Ga 73 1.1 2.22 2.22", "74 InGa2 74 0.8 0.83 0.72", "75 In3Ga 75 0.7 1.49 1.49", "76 In3Ga 76 1.6 1.21 1.21", "77 Ga3 77 0.9 2.10 2.05", "78 In2Zn2 78 0.8 2.44 2.44", "79 InGa2Zn 79 1.1 2.09 2.07", "80 InGaZn2 80 0.8 2.31 2.31", "81 In2Ga 81 0.8 0.26 0.17", "82 In2Zn 82 1.0 0.87 0.87", "83 In3Zn 83 0.6 1.83 1.83", "84 Ga2Zn2 140 2.2 1.18 1.12", "85 GaZn2 85 0.8 1.58 1.58", "86 In2Zn 86 0.6 2.40 2.40", "87 InGaZn2 87 1.2 2.93 2.49", "88 In2Zn 88 0.7 1.19 1.19", "89 InGa2 89 1.3 2.08 1.98", "90 In2GaZn 90 0.5 0.71 0.71", "91 In2Ga2 91 0.5 1.01 0.77", "92 In2GaZn 92 0.8 1.23 1.17", "93 InGaZn2 93 1.5 1.09 1.09", "94 In4 94 0.6 1.53 1.29", "95 In2Zn2 95 1.0 1.88 1.88", "96 GaZn2 96 1.2 1.04 0.41", "97 In2Zn 97 1.8 1.52 1.11", "98 In2Ga 98 1.1 2.97 2.90", "99 InZn2 99 0.7 0.98 0.00", "100 Ga3 100 1.4 0.76 0.04", "101 Ga2Zn 101 1.0 3.14 3.09", "103 In2Zn2 103 0.5 2.37 1.84", "104 Ga2Zn 104 1.3 0.72 0.72", "105 InGaZn 105 1.1 2.58 1.88", "106 In3Zn 106 1.1 2.18 2.18", "107 In3Ga 107 0.8 1.76 1.76", "108 InGaZn 143 2.2 1.60 none", "109 In2Ga 109 1.1 0.65 0.50", "110 InGa2Zn 110 0.9 1.06 0.87", "111 In2Zn 111 1.0 1.68 1.42", "112 In2Ga2 112 1.0 2.05 1.62", "113 InZn3 113 1.2 1.83 1.65", "114 InGaZn2 114 0.7 2.02 2.02", "115 In2Zn 115 1.5 1.89 1.89", "116 InGa2Zn 91 2.3 0.98 1.59", "117 InZn2 117 0.8 2.05 2.02", "118 InGaZn 118 0.7 1.66 1.66", "119 InGa2 119 0.8 1.69 1.67", "120 InGaZn2 120 1.3 2.02 2.02", "121 Ga3 121 1.2 1.44 1.44", "122 In2Ga 91 2.2 1.01 1.42", "123 In2GaZn 123 0.8 1.17 1.12", "124 In2Ga 124 0.7 1.45 1.05", "125 InGaZn2 125 1.0 1.71 0.81", "126 InGa2 126 1.2 1.78 1.04", "127 InGa2Zn 127 1.1 1.50 1.08", "128 InZn3 128 0.8 1.78 1.74", "129 In2Ga2 124 2.1 1.05 1.85", "130 Ga2Zn 100 1.4 0.40 1.38", "131 InGaZn 126 1.8 1.78 0.94", "132 InGaZn2 132 0.7 2.07 2.07", "133 GaZn3 119 2.1 1.67 2.81", "134 In3Zn 134 1.4 1.26 1.26", "135 InGaZn2 135 1.0 2.72 2.31", "136 Ga3 136 1.2 1.39 1.22", "137 In2Ga2 91 2.6 1.01 2.69", "138 In3Ga 91 2.4 0.83 2.58", "139 InGaZn 96 2.4 1.26 none", "140 GaZn2 140 0.8 1.18 0.81", "141 InGaZn2 141 1.5 1.88 1.88", "142 In2GaZn 142 1.0 0.98 0.90", "143 In3 143 0.5 1.72 1.39", "144 GaZn3 142 1.4 1.11 0.95", "145 In2GaZn 145 0.9 1.86 1.86", "146 In2GaZn 146 1.4 2.15 2.15", "147 InGa2 147 0.8 2.06 1.89", "148 Ga2Zn 148 1.0 0.81 0.55", "149 InZn3 149 1.2 0.88 0.65", "150 InZn3 150 0.8 1.49 1.49", "151 InGaZn2 151 0.8 2.14 1.30", "152 InGaZn 152 0.9 1.45 0.37", "153 InGaZn 153 0.7 1.88 0.93", "154 In3 154 0.8 1.58 1.34", "155 GaZn3 155 0.8 1.58 1.20", "156 InGaZn2 156 1.0 2.84 1.18", "157 InGaZn 157 1.0 1.94 1.91", "158 InGa2Zn 158 1.3 1.41 0.58", "159 InGaZn 159 1.1 1.17 1.12", "160 InGaZn 160 1.2 0.54 0.54", "161 In2GaZn 161 0.5 1.96 1.96", "162 InGaZn2 162 0.7 2.44 2.44", "163 In2Ga 74 2.2 1.76 2.58", "164 Ga2Zn 164 1.0 3.18 3.15", "165 In2Ga 105 1.6 1.92 2.39", "166 InGaZn2 166 0.9 1.62 1.44", "167 InGa2Zn 167 0.8 1.12 0.94"], "after_a_plain_relaxation": {"mean_eV": 1.61, "standard_deviation_eV": 0.61, "mean_by_metals_eV": {"GaZn2": "1.27 at 3 sites", "In2Ga2": "1.28 at 4 sites", "In3Ga": "1.34 at 5 sites", "InGa2Zn": "1.36 at 6 sites", "Ga3": "1.43 at 4 sites", "In2GaZn": "1.44 at 7 sites", "GaZn3": "1.45 at 3 sites", "InZn3": "1.49 at 4 sites", "In2Ga": "1.53 at 8 sites", "InGaZn": "1.59 at 10 sites", "In2Zn": "1.59 at 6 sites", "Ga2Zn": "1.65 at 5 sites", "InGa2": "1.69 at 5 sites", "In3Zn": "1.76 at 3 sites", "InGaZn2": "2.14 at 13 sites", "In2Zn2": "2.23 at 3 sites"}}}, "O_whose_plain_relaxation_failed_or_spanned_the_cell": {"InGa2": 1}, "cell's_gap_eV": {"r²SCAN": 1.43, "HSE06": 2.54, "DD-PBE0": 3.48, "HISS": 3.46, "HSE06, relaxed": 2.58}, "lowest_at_charge_+2": [{"site": "O 99 (InZn2)", "its_metals_in_the_perfect_film_(and_how_many_O_each_has)": "Zn at 1.87 Å (4 O), Zn at 1.93 Å (4 O), In at 2.07 Å (5 O)", "film's_change": {"furthest_move": "O by 1.68 Å", "move_over_0.5_Å": "17 O, 4 Ga, 4 Zn and 1 In", "bonds_broken": "4 In–O, 4 Ga–O and 4 Zn–O", "bonds_made": "1 In–O, 6 Ga–O and 8 Zn–O"}, "atoms_within_3.5_Å_xyz": "Zn 0.14 -1.51 -1.07; O -1.51 0.32 1.47; O -1.22 -0.20 -1.75; In -1.53 1.56 -0.30; O 1.51 -1.65 0.51; Zn 2.08 0.17 1.29; O -1.04 -2.49 0.20; Ga -2.16 -1.40 1.45; O -0.22 2.63 -1.45; O 2.31 1.96 0.43; O 1.11 0.41 3.00; Ga 0.39 -2.91 1.44; O -0.74 2.88 1.38; O 1.46 -1.81 -2.44", "formation_energy_eV": {"r²SCAN": 1.91, "HSE06": 2.18, "DD-PBE0": 3.05, "HISS": 3.51, "HSE06, relaxed": 2.26}, "notes": ["Here or in a minimum beside it the film itself has relaxed for good, for which 0.08 eV, from the search, was added to every method's energy."]}, {"site": "O 100 (Ga3)", "its_metals_in_the_perfect_film_(and_how_many_O_each_has)": "Ga at 1.89 Å (5 O), Ga at 1.89 Å (4 O), Ga at 1.92 Å (5 O)", "film's_change": {"furthest_move": "O by 1.28 Å", "move_over_0.5_Å": "7 O, 5 Ga, 3 In and 2 Zn", "bonds_broken": "4 In–O, 5 Ga–O and 2 Zn–O", "bonds_made": "1 In–O, 6 Ga–O and 3 Zn–O"}, "atoms_within_3.5_Å_xyz": "O 1.17 -0.27 0.84; Ga 1.07 -0.40 -1.16; O 0.00 1.21 -1.15; Ga -1.24 1.70 0.32; Ga 1.41 1.10 2.05; Ga 1.38 -2.11 1.08; O -0.14 -1.06 -2.53; O -2.62 0.75 -0.85; O 0.25 2.45 1.57; O 1.91 -2.11 -0.74; O -0.19 -3.00 0.89; O -2.06 1.37 1.94; In -1.56 0.67 -2.72; O 2.41 0.40 -2.23", "formation_energy_eV": {"r²SCAN": 1.95, "HSE06": 2.14, "DD-PBE0": 2.97, "HISS": 3.15, "HSE06, relaxed": 2.22}}, {"site": "O 100 (Ga3)", "its_metals_in_the_perfect_film_(and_how_many_O_each_has)": "Ga at 1.89 Å (5 O), Ga at 1.89 Å (4 O), Ga at 1.92 Å (5 O)", "film's_change": {"furthest_move": "O by 1.29 Å", "move_over_0.5_Å": "7 O, 3 Ga, 1 Zn and 2 In", "bonds_broken": "3 In–O, 3 Ga–O and 1 Zn–O", "bonds_made": "5 Ga–O and 2 Zn–O"}, "atoms_within_3.5_Å_xyz": "O 1.21 -0.20 0.79; Ga 1.07 -0.34 -1.20; O 0.00 1.29 -1.20; Ga -1.24 1.74 0.31; O -0.19 -1.03 -2.46; Ga 1.45 -2.03 1.03; Ga 1.44 1.18 2.00; O -2.61 0.78 -0.86; O 1.92 -2.07 -0.79; O 0.23 2.50 1.55; O -0.12 -2.93 0.91; O -2.03 1.31 1.92; In -1.57 0.67 -2.74; O 2.44 0.46 -2.23", "formation_energy_eV": {"r²SCAN": 1.95, "HSE06": 2.14, "DD-PBE0": 2.98, "HISS": 3.21, "HSE06, relaxed": 2.21}}, {"site": "O 81 (In2Ga)", "its_metals_in_the_perfect_film_(and_how_many_O_each_has)": "Ga at 1.83 Å (5 O), In at 2.11 Å (5 O), In at 2.20 Å (6 O)", "film's_change": {"furthest_move": "Zn by 1.00 Å", "move_over_0.5_Å": "1 Zn, 2 Ga and 2 O", "bonds_broken": "1 In–O, 2 Ga–O and 2 Zn–O", "bonds_made": "1 In–O, 2 Ga–O and 3 Zn–O"}, "atoms_within_3.5_Å_xyz": "O 1.97 0.59 -0.39; In 1.28 0.82 1.72; O 0.50 -2.12 0.98; In -1.32 -1.41 1.51; Ga 1.27 0.22 -2.12; O -0.39 0.19 2.75; O 0.45 2.60 1.08; O -0.39 -0.48 -2.93; O -1.33 -2.88 -1.02; O 2.05 -1.57 -2.14; O -3.16 -0.77 0.90; O 0.93 2.10 -2.49; O 2.77 -0.67 1.90; O -2.64 2.21 0.49", "formation_energy_eV": {"r²SCAN": 2.08, "HSE06": 2.15, "DD-PBE0": 2.95, "HISS": 3.01, "HSE06, relaxed": 2.23}}], "lowest_at_charge_0,_from_216_starts": [{"site": "O 111 (In2Zn)", "trapped_electrons": {"of_the_highest_filled_level": "In with 3 O has 21% (and gains 0.67 e), In with 3 O has 13% (and gains 0.47 e)", "closest_of_those_metals": "In–In at 3.19 Å, against 3.65 in the perfect film"}, "film's_change": {"furthest_move": "Zn by 0.86 Å", "move_over_0.5_Å": "1 Zn", "bonds_made": "1 Zn–O"}, "atoms_within_3.5_Å_xyz": "In -0.38 1.71 -0.59; In 0.95 0.05 1.79; O 1.57 -1.04 -2.09; O -0.63 0.97 -2.58; Zn -0.05 -2.12 -1.99; O -1.12 -2.84 -0.54; O 2.94 -0.04 1.04; Zn 3.02 -0.77 -0.80; Ga 1.12 0.50 -3.06; O -2.40 2.31 -0.52; O 0.37 -2.53 2.20; O 0.66 1.97 2.72", "formation_energy_eV": {"r²SCAN": 2.87, "HSE06": 2.67, "DD-PBE0": 2.71, "HISS": 3.02, "HSE06, relaxed": 2.67}}, {"site": "O 143 (In3)", "trapped_electrons": {"of_the_highest_filled_level": "In with 4 O has 28% (and gains 0.76 e), In with 5 O has 11% (and gains 0.27 e)", "closest_of_those_metals": "In–In at 2.99 Å, against 3.28 in the perfect film"}, "film's_change": {"furthest_move": "In by 0.29 Å", "bonds_made": "1 Zn–O"}, "atoms_within_3.5_Å_xyz": "In -0.78 -0.23 1.61; In 0.91 -2.03 -0.08; O -2.51 0.96 0.79; In -0.57 2.79 -0.37; O 2.41 -1.08 -1.15; O 0.23 2.57 1.57; O -0.70 -2.65 -1.37; O 0.65 2.20 -2.17; In 2.08 0.58 -2.38; O 2.82 1.14 1.14; O -0.24 -2.65 1.97; O -1.99 2.06 -1.75; In -3.17 0.19 -1.11; O 0.35 -0.19 -3.34", "formation_energy_eV": {"r²SCAN": 2.9, "HSE06": 2.62, "DD-PBE0": 2.66, "HISS": 2.93, "HSE06, relaxed": 2.63}}], "level_(+2/0)_from_the_conduction_edge_eV": {"r²SCAN": 0.48, "HSE06": 0.24, "DD-PBE0": -0.15, "HISS": -0.04, "HSE06, relaxed": 0.21}, "methods_agree_on_its_sign": false, "notes": ["The defect was undone at 53 minima of charge +2, and gains of up to 0.34 eV were added back at 18 of all 489.", "In the search's r²SCAN a refused minimum lay 0.66 eV (43% of the long-range barrier) under the lowest site, in a film that had relaxed for good, with the gain that was then known added back. It wasn't kept, as its own or a neighbouring minimum's test found a still lower film, though it may not have taken all that gain."], "run_times": ["rough r²SCAN relaxations of a search, in our DFT code, 92 runs (167 to 168 atoms): 59 to 610 s each on 8 vCPUs (AMD EPYC, Intel Xeon).", "relaxations with a learned potential, and not DFT, 2 runs (167 atoms): 70 to 89 s each on one shared H100.", "anneals by molecular dynamics, and relaxations with a learned potential, and not DFT, 2 runs (167 atoms): 201 to 322 s each on one shared H100.", "r²SCAN single points at the search's sites, with the search for lower states, in our DFT code, 7 runs (167 atoms): 38 to 101 s each on one H200.", "rough r²SCAN relaxations of a search, in our DFT code, 27 runs (167 atoms): 27 to 69 s each on one H200.", "r²SCAN relaxation and single point, in our DFT code, 8 runs (167 atoms): 12 to 17 s each on one H200.", "single points in HSE06, DD-PBE0, HISS, with the search for lower states, in our DFT code, 20 runs (167 to 168 atoms): 37 to 66 s each on one H200.", "HSE06 relaxation and single point, in our DFT code, 9 runs (167 to 168 atoms): 20 to 28 s each on one H200.", "r²SCAN relaxation and single point, in our DFT code (168 atoms): 240 s on 8 vCPUs (AMD EPYC).", "single points in r²SCAN, HSE06, DD-PBE0, HISS, with the search for lower states, in our DFT code (168 atoms): 127 s on one H200.", "single points in HSE06, with the search for lower states, in our DFT code (168 atoms): 34 s on one H200.", "the whole cell's rough r²SCAN force constants, by finite differences, in our DFT code, 17 runs (167 atoms): 116 to 158 s each on one H200.", "r²SCAN saddle search and single point, in our DFT code, 11 runs (167 atoms): 13 to 20 s each on one H200.", "HSE06 saddle search and single point, in our DFT code, 11 runs (167 atoms): 25 to 42 s each on one H200.", "the molecule O₂ in each method, in our DFT code (2 atoms): 256 s on 8 vCPUs (AMD EPYC).", "r²SCAN saddle search and single point, in our DFT code, 4 runs (167 atoms): 169 to 479 s each on 8 vCPUs (AMD EPYC, Intel Xeon).", "single points in HSE06, DD-PBE0, HISS, with the search for lower states, in our DFT code, 4 runs (167 atoms): 44 to 73 s each on one H100.", "HSE06 saddle search and single point, in our DFT code, 4 runs (167 atoms): 29 to 45 s each on one H100.", "the whole cell's rough r²SCAN force constants, by finite differences, in our DFT code, 4 runs (167 atoms): 136 to 189 s each on one H100."]}